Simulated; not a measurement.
{"series": "the step X–H → bare X + H in a nearby bond (X is the site's own atom), at the dangling bonds in a stack of SiO₂ on relaxed Si₀.₂₅Ge₀.₇₅(001)", "what_changes": "the site", "about": "These values are gathered from the members' own records, and the series may have further members that aren't given here. A pair of members is compared in the methods that have both. The methods disagree on it if two put it in opposite orders, each by more than any stated margin, and it's otherwise too close to tell if one is within that margin. Signs are counted likewise. A percentage is null where the mean size is within the margin. Agreement between methods doesn't show that they're right.", "quantities": [{"quantity": "the barrier from the start, in eV", "methods_and_checks": ["Plane-wave PAW DFT, with waves that fade out about a cutoff of 510 eV and end at 561, the one k-point (¼, ¼, ¼) and 0.01 eV of Gaussian smearing. A learned potential proposed each route, and r²SCAN and HSE06 each relaxed its ends and its elastic band, unless a member's note says otherwise. The other hybrids are single points on HSE06's path, and the other functionals on r²SCAN's. Each member has its own lowest route, so the partner atoms can differ, as well as what the series changes. A route has a start and an end. Each is this route's own local minimum, with the reactants or the products side by side, and their lowest form can lie well under it. Against 10 measured activation energies of H₂'s reaction with dangling bonds and of the H's loss, with zero-point terms, HSE06 was 0.35 eV off on average (16% of their size). That missed our marks, but beat predicting no change between like cases. The others' mean misses were: HISS 0.36 eV (17%), r²SCAN 0.39 eV (18%). At the Si and Ge of a channel, its barriers counted from H₂ in the gas were on average 0.33 eV too low (21%), and its energies to free an H atom 0.48 eV too high (18%). Some of the measured barriers count from H₂ dissolved in the oxide, which could move that first error by 0.1 eV (6%) either way. Those are all in Si, SiGe, SiC or SiO₂, and no other material's, passivant's or step's energy was checked. On SiO₂ on relaxed Si₀.₂₅Ge₀.₇₅(001): The alloy's order has two planes of pure Ge and two of half Ge in turn, which a trend with depth will follow."], "members": [{"member": "a dangling bond on Ge, backed by two Ge and one Si, at H109, 0.5 Å into the Si₀.₂₅Ge₀.₇₅ from interface 2, relaxed Si₀.₂₅Ge₀.₇₅(001) under SiO₂", "note": "In HSE06 the path passes a well of at least 0.21 eV, so it is more than one step, and only one of its tops was climbed. In r²SCAN the path passes a well of at least 0.32 eV, so it is more than one step, and only one of its tops was climbed.", "HSE06": 2.12, "HISS": 2.39, "r²SCAN": 2.04, "RPBE": 1.78}, {"member": "a dangling bond on Ge, backed by two Ge and one Si, at H112, 0.5 Å into the Si₀.₂₅Ge₀.₇₅ from interface 2, relaxed Si₀.₂₅Ge₀.₇₅(001) under SiO₂", "note": "In r²SCAN another route's end, with the products placed otherwise, lies 0.09 eV under this one's, so the barrier from there is that much higher.", "HSE06": 2.38, "HISS": 2.68, "r²SCAN": 2.34, "RPBE": 2.05}, {"member": "a dangling bond on Ge, backed by two Si and one Ge, at H106, 0.9 Å into the Si₀.₂₅Ge₀.₇₅ from interface 1, relaxed Si₀.₂₅Ge₀.₇₅(001) under SiO₂", "note": "In r²SCAN another route's end, with the products placed otherwise, lies 0.17 eV under this one's, so the barrier from there is that much higher.", "HSE06": 2.2, "HISS": 2.48, "r²SCAN": 2.12, "RPBE": 1.88}, {"member": "a dangling bond on Ge, backed by two Si and one Ge, at H107, 1.4 Å into the Si₀.₂₅Ge₀.₇₅ from interface 1, relaxed Si₀.₂₅Ge₀.₇₅(001) under SiO₂", "note": "In HSE06 the path passes a well of at least 0.26 eV, so it is more than one step, and only one of its tops was climbed. In r²SCAN the path passes a well of at least 0.25 eV, so it is more than one step, and only one of its tops was climbed.", "HSE06": 2.22, "HISS": 2.5, "r²SCAN": 2.15, "RPBE": 1.91}], "agreement": {"margin": 0.05, "all methods": {"on_each_member's_sign": {"agree": 4, "disagree": 0}, "on_each_pair's_order": {"agree": 5, "disagree": 0, "too_close_to_tell": 1}}, "HISS against HSE06": {"on_each_member's_sign": {"agree": 4, "disagree": 0}, "on_each_pair's_order": {"agree": 5, "disagree": 0, "too_close_to_tell": 1}, "mean_difference": 0.282, "mean_absolute_difference_as_percent_of_the_mean_size": 12.7, "mean_absolute_difference_in_changes_between_members_as_percent_of_their_mean_size": 11.3}, "r²SCAN against HSE06": {"on_each_member's_sign": {"agree": 4, "disagree": 0}, "on_each_pair's_order": {"agree": 5, "disagree": 0, "too_close_to_tell": 1}, "mean_difference": -0.0675, "mean_absolute_difference_as_percent_of_the_mean_size": 3.0, "mean_absolute_difference_in_changes_between_members_as_percent_of_their_mean_size": 16.3}, "RPBE against HSE06": {"on_each_member's_sign": {"agree": 4, "disagree": 0}, "on_each_pair's_order": {"agree": 5, "disagree": 0, "too_close_to_tell": 1}, "mean_difference": -0.325, "mean_absolute_difference_as_percent_of_the_mean_size": 14.6, "mean_absolute_difference_in_changes_between_members_as_percent_of_their_mean_size": 12.5}}}, {"quantity": "the reverse barrier, in eV", "methods_and_checks": ["Plane-wave PAW DFT, with waves that fade out about a cutoff of 510 eV and end at 561, the one k-point (¼, ¼, ¼) and 0.01 eV of Gaussian smearing. A learned potential proposed each route, and r²SCAN and HSE06 each relaxed its ends and its elastic band, unless a member's note says otherwise. The other hybrids are single points on HSE06's path, and the other functionals on r²SCAN's. Each member has its own lowest route, so the partner atoms can differ, as well as what the series changes. A route has a start and an end. Each is this route's own local minimum, with the reactants or the products side by side, and their lowest form can lie well under it. Against 10 measured activation energies of H₂'s reaction with dangling bonds and of the H's loss, with zero-point terms, HSE06 was 0.35 eV off on average (16% of their size). That missed our marks, but beat predicting no change between like cases. The others' mean misses were: HISS 0.36 eV (17%), r²SCAN 0.39 eV (18%). At the Si and Ge of a channel, its barriers counted from H₂ in the gas were on average 0.33 eV too low (21%), and its energies to free an H atom 0.48 eV too high (18%). Some of the measured barriers count from H₂ dissolved in the oxide, which could move that first error by 0.1 eV (6%) either way. Those are all in Si, SiGe, SiC or SiO₂, and no other material's, passivant's or step's energy was checked. On SiO₂ on relaxed Si₀.₂₅Ge₀.₇₅(001): The alloy's order has two planes of pure Ge and two of half Ge in turn, which a trend with depth will follow."], "members": [{"member": "a dangling bond on Ge, backed by two Ge and one Si, at H109, 0.5 Å into the Si₀.₂₅Ge₀.₇₅ from interface 2, relaxed Si₀.₂₅Ge₀.₇₅(001) under SiO₂", "note": "In HSE06 the path passes a well of at least 0.21 eV, so it is more than one step, and only one of its tops was climbed. In r²SCAN the path passes a well of at least 0.32 eV, so it is more than one step, and only one of its tops was climbed.", "HSE06": 0.72, "HISS": 0.82, "r²SCAN": 0.71, "RPBE": 0.6}, {"member": "a dangling bond on Ge, backed by two Ge and one Si, at H112, 0.5 Å into the Si₀.₂₅Ge₀.₇₅ from interface 2, relaxed Si₀.₂₅Ge₀.₇₅(001) under SiO₂", "note": "In r²SCAN another route's end, with the products placed otherwise, lies 0.09 eV under this one's, so the barrier from there is that much higher.", "HSE06": 0.76, "HISS": 0.84, "r²SCAN": 0.75, "RPBE": 0.68}, {"member": "a dangling bond on Ge, backed by two Si and one Ge, at H106, 0.9 Å into the Si₀.₂₅Ge₀.₇₅ from interface 1, relaxed Si₀.₂₅Ge₀.₇₅(001) under SiO₂", "note": "In r²SCAN another route's end, with the products placed otherwise, lies 0.17 eV under this one's, so the barrier from there is that much higher.", "HSE06": 0.36, "HISS": 0.44, "r²SCAN": 0.34, "RPBE": 0.28}, {"member": "a dangling bond on Ge, backed by two Si and one Ge, at H107, 1.4 Å into the Si₀.₂₅Ge₀.₇₅ from interface 1, relaxed Si₀.₂₅Ge₀.₇₅(001) under SiO₂", "note": "In HSE06 the path passes a well of at least 0.26 eV, so it is more than one step, and only one of its tops was climbed. In r²SCAN the path passes a well of at least 0.25 eV, so it is more than one step, and only one of its tops was climbed.", "HSE06": 0.64, "HISS": 0.77, "r²SCAN": 0.62, "RPBE": 0.46}], "agreement": {"margin": 0.05, "all methods": {"on_each_member's_sign": {"agree": 4, "disagree": 0}, "on_each_pair's_order": {"agree": 4, "disagree": 0, "too_close_to_tell": 2}}, "HISS against HSE06": {"on_each_member's_sign": {"agree": 4, "disagree": 0}, "on_each_pair's_order": {"agree": 4, "disagree": 0, "too_close_to_tell": 2}, "mean_difference": 0.0975, "mean_absolute_difference_as_percent_of_the_mean_size": 15.7, "mean_absolute_difference_in_changes_between_members_as_percent_of_their_mean_size": 13.3}, "r²SCAN against HSE06": {"on_each_member's_sign": {"agree": 4, "disagree": 0}, "on_each_pair's_order": {"agree": 5, "disagree": 0, "too_close_to_tell": 1}, "mean_difference": -0.015, "mean_absolute_difference_as_percent_of_the_mean_size": 2.4, "mean_absolute_difference_in_changes_between_members_as_percent_of_their_mean_size": 3.1}, "RPBE against HSE06": {"on_each_member's_sign": {"agree": 4, "disagree": 0}, "on_each_pair's_order": {"agree": 5, "disagree": 0, "too_close_to_tell": 1}, "mean_difference": -0.115, "mean_absolute_difference_as_percent_of_the_mean_size": 18.5, "mean_absolute_difference_in_changes_between_members_as_percent_of_their_mean_size": 26.6}}}, {"quantity": "the reaction energy, in eV", "methods_and_checks": ["Plane-wave PAW DFT, with waves that fade out about a cutoff of 510 eV and end at 561, the one k-point (¼, ¼, ¼) and 0.01 eV of Gaussian smearing. A learned potential proposed each route, and r²SCAN and HSE06 each relaxed its ends and its elastic band, unless a member's note says otherwise. The other hybrids are single points on HSE06's path, and the other functionals on r²SCAN's. Each member has its own lowest route, so the partner atoms can differ, as well as what the series changes. A route has a start and an end. Each is this route's own local minimum, with the reactants or the products side by side, and their lowest form can lie well under it. Against 10 measured activation energies of H₂'s reaction with dangling bonds and of the H's loss, with zero-point terms, HSE06 was 0.35 eV off on average (16% of their size). That missed our marks, but beat predicting no change between like cases. The others' mean misses were: HISS 0.36 eV (17%), r²SCAN 0.39 eV (18%). At the Si and Ge of a channel, its barriers counted from H₂ in the gas were on average 0.33 eV too low (21%), and its energies to free an H atom 0.48 eV too high (18%). Some of the measured barriers count from H₂ dissolved in the oxide, which could move that first error by 0.1 eV (6%) either way. Those are all in Si, SiGe, SiC or SiO₂, and no other material's, passivant's or step's energy was checked. On SiO₂ on relaxed Si₀.₂₅Ge₀.₇₅(001): The alloy's order has two planes of pure Ge and two of half Ge in turn, which a trend with depth will follow."], "members": [{"member": "a dangling bond on Ge, backed by two Ge and one Si, at H109, 0.5 Å into the Si₀.₂₅Ge₀.₇₅ from interface 2, relaxed Si₀.₂₅Ge₀.₇₅(001) under SiO₂", "note": "In HSE06 the path passes a well of at least 0.21 eV, so it is more than one step, and only one of its tops was climbed. In r²SCAN the path passes a well of at least 0.32 eV, so it is more than one step, and only one of its tops was climbed.", "HSE06": 1.4, "HISS": 1.57, "r²SCAN": 1.33, "RPBE": 1.19}, {"member": "a dangling bond on Ge, backed by two Ge and one Si, at H112, 0.5 Å into the Si₀.₂₅Ge₀.₇₅ from interface 2, relaxed Si₀.₂₅Ge₀.₇₅(001) under SiO₂", "note": "In r²SCAN another route's end, with the products placed otherwise, lies 0.09 eV under this one's, so the barrier from there is that much higher.", "HSE06": 1.62, "HISS": 1.83, "r²SCAN": 1.58, "RPBE": 1.37}, {"member": "a dangling bond on Ge, backed by two Si and one Ge, at H106, 0.9 Å into the Si₀.₂₅Ge₀.₇₅ from interface 1, relaxed Si₀.₂₅Ge₀.₇₅(001) under SiO₂", "note": "In r²SCAN another route's end, with the products placed otherwise, lies 0.17 eV under this one's, so the barrier from there is that much higher.", "HSE06": 1.84, "HISS": 2.04, "r²SCAN": 1.78, "RPBE": 1.6}, {"member": "a dangling bond on Ge, backed by two Si and one Ge, at H107, 1.4 Å into the Si₀.₂₅Ge₀.₇₅ from interface 1, relaxed Si₀.₂₅Ge₀.₇₅(001) under SiO₂", "note": "In HSE06 the path passes a well of at least 0.26 eV, so it is more than one step, and only one of its tops was climbed. In r²SCAN the path passes a well of at least 0.25 eV, so it is more than one step, and only one of its tops was climbed.", "HSE06": 1.58, "HISS": 1.73, "r²SCAN": 1.53, "RPBE": 1.45}], "agreement": {"margin": 0.05, "all methods": {"on_each_member's_sign": {"agree": 4, "disagree": 0}, "on_each_pair's_order": {"agree": 5, "disagree": 1}}, "HISS against HSE06": {"on_each_member's_sign": {"agree": 4, "disagree": 0}, "on_each_pair's_order": {"agree": 5, "disagree": 0, "too_close_to_tell": 1}, "mean_difference": 0.182, "mean_absolute_difference_as_percent_of_the_mean_size": 11.3, "mean_absolute_difference_in_changes_between_members_as_percent_of_their_mean_size": 15.4}, "r²SCAN against HSE06": {"on_each_member's_sign": {"agree": 4, "disagree": 0}, "on_each_pair's_order": {"agree": 5, "disagree": 0, "too_close_to_tell": 1}, "mean_difference": -0.055, "mean_absolute_difference_as_percent_of_the_mean_size": 3.4, "mean_absolute_difference_in_changes_between_members_as_percent_of_their_mean_size": 7.4}, "RPBE against HSE06": {"on_each_member's_sign": {"agree": 4, "disagree": 0}, "on_each_pair's_order": {"agree": 5, "disagree": 0, "too_close_to_tell": 1}, "mean_difference": -0.208, "mean_absolute_difference_as_percent_of_the_mean_size": 12.9, "mean_absolute_difference_in_changes_between_members_as_percent_of_their_mean_size": 28.7}}}, {"quantity": "the top's height over the separated reactants, with the site neutral, any molecule in the gas and any carrier at the band edge of Si₀.₂₅Ge₀.₇₅, in eV", "methods_and_checks": ["Plane-wave PAW DFT, with waves that fade out about a cutoff of 510 eV and end at 561, the one k-point (¼, ¼, ¼) and 0.01 eV of Gaussian smearing. A learned potential proposed each route, and r²SCAN and HSE06 each relaxed its ends and its elastic band, unless a member's note says otherwise. The other hybrids are single points on HSE06's path, and the other functionals on r²SCAN's. Each member has its own lowest route, so the partner atoms can differ, as well as what the series changes. A route has a start and an end. Each is this route's own local minimum, with the reactants or the products side by side, and their lowest form can lie well under it. Against 10 measured activation energies of H₂'s reaction with dangling bonds and of the H's loss, with zero-point terms, HSE06 was 0.35 eV off on average (16% of their size). That missed our marks, but beat predicting no change between like cases. The others' mean misses were: HISS 0.36 eV (17%), r²SCAN 0.39 eV (18%). At the Si and Ge of a channel, its barriers counted from H₂ in the gas were on average 0.33 eV too low (21%), and its energies to free an H atom 0.48 eV too high (18%). Some of the measured barriers count from H₂ dissolved in the oxide, which could move that first error by 0.1 eV (6%) either way. Those are all in Si, SiGe, SiC or SiO₂, and no other material's, passivant's or step's energy was checked. On SiO₂ on relaxed Si₀.₂₅Ge₀.₇₅(001): The alloy's order has two planes of pure Ge and two of half Ge in turn, which a trend with depth will follow."], "members": [{"member": "a dangling bond on Ge, backed by two Ge and one Si, at H109, 0.5 Å into the Si₀.₂₅Ge₀.₇₅ from interface 2, relaxed Si₀.₂₅Ge₀.₇₅(001) under SiO₂", "note": "In HSE06 the path passes a well of at least 0.21 eV, so it is more than one step, and only one of its tops was climbed. In r²SCAN the path passes a well of at least 0.32 eV, so it is more than one step, and only one of its tops was climbed.", "HSE06": 2.12, "HISS": 2.39, "r²SCAN": 2.04, "RPBE": 1.78}, {"member": "a dangling bond on Ge, backed by two Ge and one Si, at H112, 0.5 Å into the Si₀.₂₅Ge₀.₇₅ from interface 2, relaxed Si₀.₂₅Ge₀.₇₅(001) under SiO₂", "note": "In r²SCAN another route's end, with the products placed otherwise, lies 0.09 eV under this one's, so the barrier from there is that much higher.", "HSE06": 2.38, "HISS": 2.67, "r²SCAN": 2.34, "RPBE": 2.05}, {"member": "a dangling bond on Ge, backed by two Si and one Ge, at H106, 0.9 Å into the Si₀.₂₅Ge₀.₇₅ from interface 1, relaxed Si₀.₂₅Ge₀.₇₅(001) under SiO₂", "note": "In r²SCAN another route's end, with the products placed otherwise, lies 0.17 eV under this one's, so the barrier from there is that much higher.", "HSE06": 2.21, "HISS": 2.48, "r²SCAN": 2.12, "RPBE": 1.88}, {"member": "a dangling bond on Ge, backed by two Si and one Ge, at H107, 1.4 Å into the Si₀.₂₅Ge₀.₇₅ from interface 1, relaxed Si₀.₂₅Ge₀.₇₅(001) under SiO₂", "note": "In HSE06 the path passes a well of at least 0.26 eV, so it is more than one step, and only one of its tops was climbed. In r²SCAN the path passes a well of at least 0.25 eV, so it is more than one step, and only one of its tops was climbed.", "HSE06": 2.22, "HISS": 2.49, "r²SCAN": 2.15, "RPBE": 1.9}], "agreement": {"margin": 0.05, "all methods": {"on_each_member's_sign": {"agree": 4, "disagree": 0}, "on_each_pair's_order": {"agree": 5, "disagree": 0, "too_close_to_tell": 1}}, "HISS against HSE06": {"on_each_member's_sign": {"agree": 4, "disagree": 0}, "on_each_pair's_order": {"agree": 5, "disagree": 0, "too_close_to_tell": 1}, "mean_difference": 0.275, "mean_absolute_difference_as_percent_of_the_mean_size": 12.3, "mean_absolute_difference_in_changes_between_members_as_percent_of_their_mean_size": 7.6}, "r²SCAN against HSE06": {"on_each_member's_sign": {"agree": 4, "disagree": 0}, "on_each_pair's_order": {"agree": 5, "disagree": 0, "too_close_to_tell": 1}, "mean_difference": -0.07, "mean_absolute_difference_as_percent_of_the_mean_size": 3.1, "mean_absolute_difference_in_changes_between_members_as_percent_of_their_mean_size": 20.3}, "RPBE against HSE06": {"on_each_member's_sign": {"agree": 4, "disagree": 0}, "on_each_pair's_order": {"agree": 5, "disagree": 0, "too_close_to_tell": 1}, "mean_difference": -0.33, "mean_absolute_difference_as_percent_of_the_mean_size": 14.8, "mean_absolute_difference_in_changes_between_members_as_percent_of_their_mean_size": 7.6}}}]}